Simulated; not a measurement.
{"formula": "V7Ge", "space_group": "I4/mmm", "property": "surface energy and work function", "of": {"face": "(0 0 1)", "terminations": ["2 V, with 2 V at 1.43 Å and 2 V at 2.87 Å beneath it as cut", "VGe, with 2 V at 1.57 Å beneath it as cut"]}, "method": {"name": "r²SCAN on a slab", "program": "dft", "known_error": "In our r²SCAN tests on four faces of Fe and Ni, work functions were 0.25 to 1.0 eV too low, and Fe's mean surface energy matched measurement; other magnets' are untested."}, "notes": ["The slab was started in the crystal's magnetic order, and no other was tried at the face.", "The surface stress is rough: in our test on one face of a metal, it went from 0.8 to 1.9 N/m with the mesh and the thickness.", "The moments are sizes, for each element's outermost atoms, however deep those lie. Each is within a sphere whose radius is about 0.4 of its atom's shortest bond, so a change in that bond at the face changes the value by that alone.", "The cut breaks 39.0 V–V (2.63 to 3.14 Å) and 27.8 V–Ge (2.63 to 3.02 Å) bonds per nm², for the two new faces together.", "The slab's two sides differ, so its energy and stress are their means, and any pair of numbers is in the order of the terminations.", "The slab is bare and stoichiometric. A learned potential (PET-OMat) chose its cut and starting positions, from which r²SCAN relaxed it, with its middle held. A reconstruction may have been missed, and no other thickness was tried."], "caution": "The crystal's structure or ground state is in some doubt; see the notes after the results.", "structure": {"cell": {"a": 4.239, "c": 12.024}, "sites": [["V", "2a", 0, 0, 0], ["V", "4e", 0, 0, 0.2492], ["V", "8g", 0, 0.5, 0.1307], ["Ge", "2b", 0, 0, 0.5]], "relaxed_in": "r²SCAN", "starting_structure": "a calculated one from the Alexandria database", "slab": {"atoms": 32, "thickness_A": 12.0, "surface_cell": {"a": 4.22, "b": 8.52, "gamma": 90.0}}}, "values": {"mean_surface_energy_J_per_m2": 1.97, "work_function_eV": [3.6, 3.39], "mean_tensile_surface_stress_averaged_over_directions_N_per_m": 1.7, "outer_atoms_move_out_from_slab_middle_A": [{"V": -0.04}, {"Ge": -0.12, "V": 0.0}], "moment_within_spheres_of_topmost_atoms_μB": [{"V": 1.59}, {"V": 2.11}], "their_moment_within_spheres_in_the_crystal_μB": [{"V": 0.71}, {"V": 0.66}]}, "ground_state": {"method": "r²SCAN", "program": "dft", "energy_above_hull_meV_per_atom": 55, "magnetic_order": "antiferromagnetic"}, "notes_on_the_results": {"notes": ["The remaining notes are on the crystal's structure and ground state.", "The crystal lies 55 meV per atom above another structure of this formula, one built by analogy with a form of V₆CrGe, in space group Pm-3.", "Only some starts reach its moments, and DFT often gives such a metal moments that the real one lacks, so this one's may not be real.", "In its magnetic order, a distortion strains the crystal by up to 0.6% and shifts atoms by up to 0.02 Å, which is averaged out in the structure that is given."]}, "run_times": {"this_property": ["The learned potential PET-OMat, first guess at the structure, which DFT may not use (16 atoms): 8 s on 4 vCPUs (AMD EPYC).", "The learned potential PET-OMat, screening and relaxations of candidate slabs, 3 runs (at most 96 atoms): from 47 s (1 face) to 3.0 min (11 faces) on 16 vCPUs, summing to 4.8 min.", "r²SCAN relaxation in a fixed cell, 4 runs (spin-polarised, cell with vacuum): from 2.3 min (32 atoms, 45 k-points, 5 steps) to 40 min (64 atoms, 30 k-points, 8 steps) on 16 vCPUs, summing to 64 min.", "r²SCAN single point, 8 runs (spin-polarised): from 72 s (16 atoms, 1,521 k-points) to 29 min (64 atoms, 45 k-points, cell with vacuum) on 16 vCPUs, summing to 71 min.", "Together these used 37 vCPU-hours.", "These runs were for 4 cuts of its faces together."]}}